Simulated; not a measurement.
{"formula": "CoFeAlO4", "space_group": "P4_1", "property": "magnetic ground state among collinear orders", "method": {"name": "r²SCAN+U (U = 2.3 eV on Co and 2.5 eV on Fe)", "program": "dft", "known_error": "On oxides and halides with a U in our tests, it told rightly whether a magnet has a net moment or is an antiferromagnet in 158 of 184, missed measured ordered moments by 0.3 μB on average, and gave an order to 10 of 11 that really have none. Its competing phases and elements may have used any of our builds. Put on one zero, their energies agreed within 0.13 meV per atom in nine of ten, but about one magnetic run in fifty ended in another state."}, "notes": ["The moments are spins alone, and a site's is that within a sphere whose radius is about 0.4 of its atom's shortest bond.", "A label such as O2 counts that element's sites, in the structure's order.", "In our tests on oxides, the gap in r²SCAN with a U missed measured ones by 0.5 eV on average, and was about as often too wide as too narrow.", "With a U, an order of the d orbitals can distort a crystal far more than it really does."], "caution": "Some of these results are doubtful; see the notes after them.", "values": {"magnetic_order": "ferrimagnetic", "kind_of_order_is_decided_in_this_method": true, "net_moment_μB_per_formula_unit": 2.0, "magnetisation_T": 0.33, "site_moments_μB": {"Co": -2.52, "Fe": 3.79, "O2": 0.08, "O1": 0.08, "O3": 0.1, "O4": 0.1}, "list_of_orders": [{"order": "the ground state's order (spins opposed in none of the Co–Co pairs at 2.90 Å, all of the Co–Fe pairs at 3.40 Å and all at 3.44 Å)", "energy_meV_per_magnetic_atom": -104}, {"order": "spins opposed in none of the Co–Co pairs at 2.90 Å, all of the Co–Fe pairs at 3.40 Å and none at 3.44 Å", "energy_meV_per_magnetic_atom": -83}, {"order": "spins opposed in none of the Co–Co pairs at 2.90 Å, 3/4 of the Co–Fe pairs at 3.40 Å and 3/4 at 3.44 Å", "energy_meV_per_magnetic_atom": -83}, {"order": "spins opposed in all of the Co–Co pairs at 2.90 Å, half of the Co–Fe pairs at 3.40 Å and half at 3.44 Å", "energy_meV_per_magnetic_atom": -60}, {"order": "parallel spins", "energy_meV_per_magnetic_atom": 0}]}, "measured": ["Measured on CoFeAlO4 (spinel, Fd-3m): saturation moment per atom 0.133 μB (0 K)."], "structure": {"cell": {"a": 5.852, "c": 8.157}, "sites": [["Co", "4a", 0.0004, 0.2484, 0], ["Fe", "4a", 0.2538, 0.7455, 0.1243], ["Al", "4a", 0.2511, 0.4992, 0.7488], ["O", "4a", 0.0205, 0.7283, 0.7528], ["O", "4a", 0.0233, 0.2667, 0.7444], ["O", "4a", 0.2668, 0.4833, 0.9828], ["O", "4a", 0.2685, 0.5152, 0.5161]], "relaxed_in": "r²SCAN+U (U = 2.3 eV on Co and 2.5 eV on Fe)", "starting_structure": "a calculated one from the Open Quantum Materials Database"}, "ground_state": {"method": "r²SCAN+U", "program": "dft", "energy_above_hull_meV_per_atom": 20}, "notes_on_the_results": {"notes": ["By their coarse meshes of k-points, the list's energies can be several meV off.", "The crystal's structure is within 0.1 Å of space group P4_122.", "The crystal's relaxation began in space group P4_122 with 28 atoms in the primitive cell, and didn't keep that symmetry.", "Spins are parallel out to 2.90 Å, and opposed in all of the Co–Fe pairs at 3.41 Å and in all at 3.45 Å.", "This is the lowest state found from 43 collinear starts. The list's distances and energies, per Co or Fe atom, are from rougher runs with fewer k-points, on the structure relaxed from parallel spins. With the two compared states relaxed and with the full k-points, this state lies 108 meV per Co or Fe atom below parallel spins. The list leaves out further states, from −77 up.", "The electrons with a U may settle in several states, and this is the lowest that a search found in this cell. The orbitals with a U have less symmetry than the starting structure, and the atoms were free to follow."]}}